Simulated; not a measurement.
{"formula": "TiNbWZn", "space_group": "P4mm", "property": "electric field gradients and quadrupole couplings", "method": {"name": "r²SCAN", "program": "dft", "known_error": "In our tests on 74 crystals, 83 quadrupole couplings of various elements lay typically 10% from the measured ones, and within 25% four times in five, though small ones can be far off."}, "notes": ["The gradients are for atoms at rest. Vzz is the tensor's principal value of largest size. A coupling is the size of eQVzz/h, for the isotope's tabulated quadrupole moment Q (Stone, IAEA, INDC(NDS)-0833, 2021).", "Spin–orbit coupling is left out, which can move the gradients at and beside W. In our tests it moved some heavy elements' by next to nothing, and Bi's in Bi₂Se₃ by over half.", "We haven't compared a gradient at W with measurement, so the known error doesn't cover it."], "caution": "Some of these results are doubtful; see the notes after them.", "structure": {"cell": {"a": 3.263, "c": 6.053}, "sites": [["Ti", "1a", 0, 0, 0], ["Nb", "1a", 0, 0, 0.4901], ["W", "1b", 0.5, 0.5, 0.2474], ["Zn", "1b", 0.5, 0.5, 0.7557]], "relaxed_in": "r²SCAN", "starting_structure": "a calculated one from the Alexandria database"}, "values": {"sites": {"Ti": {"Vzz_1e21_V_per_m2": 0.69, "asymmetry": 0.0, "isotope": "49Ti", "quadrupole_coupling_size_MHz": 4.15, "highest_NQR_line_MHz": 0.889}, "Nb": {"Vzz_1e21_V_per_m2": 4.24, "asymmetry": 0.0, "Vzz_axis": "along c (towards a neighbouring Ti)", "isotope": "93Nb", "quadrupole_coupling_size_MHz": 32.8, "highest_NQR_line_MHz": 5.46}, "W": {"Vzz_1e21_V_per_m2": 11.4, "asymmetry": 0.0}, "Zn": {"Vzz_1e21_V_per_m2": -2.24, "asymmetry": 0.0, "isotope": "67Zn", "quadrupole_coupling_size_MHz": 6.61, "highest_NQR_line_MHz": 1.98}}}, "ground_state": {"method": "r²SCAN", "program": "dft", "energy_above_hull_meV_per_atom": 68, "magnetic_order": "none"}, "notes_on_the_results": {"notes": ["By Löwdin's projections, Nb's d orbitals hold 4.55 electrons, and dxy + dx²−y² − (dxz + dyz)/2 − dz² is +0.03, with z along the axis of Vzz. These counts move charge from anions to cations, so they compare only between sites with like neighbours, and to about 0.03 electron. A positive imbalance makes Vzz more positive, but uneven p orbitals, which aren't counted, often outweigh it.", "At Ti, W and Zn, a coarser mesh of k-points may change the gradient by up to a quarter, or by 0.04 × 10²¹ V/m² where it is small."]}, "run_times": {"this_property": ["r²SCAN single point with electric field gradients (4 atoms, 14,976 k-points): 20 s on 16 vCPUs (AMD EPYC).", "r²SCAN single point with electric field gradients (4 atoms, 5,832 k-points): 30 s on 4 vCPUs (AMD EPYC).", "r²SCAN single point (4 atoms, 3,200 k-points): 32 s on 4 vCPUs (AMD EPYC).", "Together these used 9.5 vCPU-minutes."]}}